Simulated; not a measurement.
{"formula": "Ag2ScInS4", "space_group": "I-4", "property": "electronic permittivity and Born charges", "method": {"name": "HSE06 perturbation theory, with the ions held, on the structure from r²SCAN", "program": "dft", "known_error": "In our tests of HSE06 on 19 crystals without moments, the electronic permittivity was typically 2% from the measured one, and at worst 35% too low."}, "notes": ["The indices and the reflectance, at normal incidence, hold well below the gap and above the vibrations, and the polarisability is by Clausius and Mossotti's relation. A single permittivity is a mean over directions, and the single index and the reflectance follow from the mean electronic permittivity. The principal indices are listed lowest first, and the birefringence is their spread.", "Tensors have x along a and y in the plane of a and b, and a Born tensor is that of the atom at its site's listed position, with a row for each direction of the field. An element's sites are numbered in the structure's order.", "The structure's stability wasn't tested in HSE06.", "The remaining notes are on the crystal's structure and ground state.", "r²SCAN puts Cu's and Ag's filled d levels too high, so such a compound's gap is typically 0.6 to 1.1 eV too narrow, and can close."], "values": {"electronic_permittivity": 5.46, "refractive_index": 2.34, "principal_refractive_indices": [2.332, 2.339, 2.339], "birefringence": 0.008, "reflectance_below_the_gap": 0.161, "electronic_polarisability_Å3_per_formula_unit": 27.9, "electronic_permittivity_tensor": [[5.47, 0, 0], [0, 5.47, 0], [0, 0, 5.44]], "born_charges_e": [{"site": "Ag1", "mean": 1.04, "tensor": [[1.06, -0.02, 0], [0.02, 1.06, 0], [0, 0, 0.99]]}, {"site": "Ag2", "mean": 1.05, "tensor": [[1.1, 0.06, 0], [-0.06, 1.1, 0], [0, 0, 0.95]]}, {"site": "Sc", "mean": 3.02, "tensor": [[2.92, -0.33, 0], [0.33, 2.92, 0], [0, 0, 3.21]]}, {"site": "In", "mean": 2.96, "tensor": [[2.85, 0.05, 0], [-0.05, 2.85, 0], [0, 0, 3.18]]}, {"site": "S", "mean": -2.02, "tensor": [[-1.81, -0.08, -0.18], [-0.2, -2.16, -0.8], [-0.28, -0.73, -2.08]]}]}, "structure": {"cell": {"a": 5.837, "c": 11.459}, "sites": [["Ag", "2a", 0, 0, 0], ["Ag", "2c", 0, 0.5, 0.25], ["Sc", "2b", 0, 0, 0.5], ["In", "2d", 0, 0.5, 0.75], ["S", "8g", 0.2352, 0.2489, 0.6241]], "relaxed_in": "r²SCAN", "starting_structure": "a calculated one from the Alexandria database"}, "ground_state": {"method": "r²SCAN", "program": "dft", "energy_above_hull_meV_per_atom": 75, "magnetic_order": "none"}, "run_times": {"this_property": ["HSE06 single point (8 atoms, 3×3×3 k-mesh): 6 s on 16 vCPUs (AMD EPYC).", "HSE06 DFPT permittivity and Born charges with their ground state (8 atoms, 3×3×3 k-mesh, further k-points of its own for the field's response): 30 s on 16 vCPUs (AMD EPYC).", "Together these used 9.6 vCPU-minutes."]}}